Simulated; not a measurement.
{"formula": "Ag2PdCr2S6", "space_group": "C2/m", "property": "refractive index and optical absorption", "method": {"name": "r²SCAN by independent particles, moved to HSE06's gap, without excitons, local fields, phonons or spin–orbit coupling", "program": "dft", "known_error": "We have no test on magnets, and in our tests on 54 other crystals with direct gaps over 1.2 eV, it missed the refractive index measured below the gap by 3% on average."}, "notes": ["In a magnet one shift for all transitions is crude, and those within an ion's own shell, which colour many such crystals, are missing.", "HSE06 can open a false gap in a magnetic chalcogenide, pnictide or intermetallic compound of V, Cr, Fe, Co or Ni that is really a metal, or make a real gap far too wide: in one of our tests three times the measured one.", "The onsets share the error of HSE06's gap. In our tests on 44 magnetic insulators of 3d metals, HSE06 missed the measured gap, mostly an edge of absorption, by 0.7 eV on average, and was usually too wide.", "The remaining notes are on the crystal's structure and ground state.", "r²SCAN can choose the wrong magnetic order, or give one to a crystal that really has none."], "caution": "The crystal's structure or ground state is in some doubt; see the notes after the results.", "structure": {"cell": {"a": 6.089, "b": 10.389, "c": 7.16, "beta": 96.99}, "sites": [["Ag", "4g", 0, 0.1507, 0], ["Pd", "2c", 0, 0, 0.5], ["Cr", "4h", 0, 0.3426, 0.5], ["S", "4i", 0.3542, 0, 0.6917], ["S", "8j", 0.1403, 0.1678, 0.3223]], "relaxed_in": "r²SCAN", "starting_structure": "a calculated one from the Alexandria database"}, "values": {"refractive_index_at_long_wavelengths": 3.08, "electronic_permittivity": 9.46, "refractive_index_at_589_nm": 3.71, "refractive_index_at_589_nm_by_polarisation": {"along c": 3.43, "along b": 3.77, "perpendicular to the bc plane": 3.97}, "birefringence_at_long_wavelengths": 0.265, "birefringence_at_589_nm": 0.542, "abbe_number": null, "onset_of_direct_absorption_at_1_per_μm_eV": 1.73, "onset_above_band_gap_eV": 0.18, "onset_of_direct_absorption_at_10_per_μm_eV": 1.92, "direct_absorption_at_589_nm_per_μm": 19, "efficiency_of_an_ideal_solar_cell_0.5_μm_thick_by_direct_absorption_percent": 24.9}, "ground_state": {"method": "r²SCAN", "program": "dft", "energy_above_hull_meV_per_atom": 52, "magnetic_order": "antiferromagnetic"}, "notes_on_the_results": {"notes": ["Every transition is moved up by 0.53 eV, which makes the least direct gap 1.71 eV, as in HSE06. The band gap in HSE06 is 1.55 eV, and without phonons nothing is absorbed between the two.", "The transition across r²SCAN's least direct gap is weak: its Kane energy 2|p|²/m is 0.03 eV, as a mean over polarisations. That is summed over the 2 transitions within about 0.03 eV of the lowest. The first transition at that point whose mean Kane energy is 1 eV or more lies 1.20 eV higher.", "The polarisations' onsets lie close together: their spread, from where one reaches 1 per μm to where all do, is 0.06 eV.", "Up to 9 eV, the mean ε₂, smoothed by 0.1 eV, has a peak of 11 at 3.1 eV.", "Light of 589 nm lies above the direct gap, so the index there is the real part of a complex one, which we haven't tested and which can change fast with the wavelength. The mean index doesn't rise from 656 nm to 486, where it is 3.90 and 3.50, so it has no Abbe number.", "Sunlight (AM1.5G) offers 27.4 mA/cm² above the band gap of 1.55 eV, of which a film 500 nm thick on a mirror, with no reflection at its front, absorbs 21.8 by direct transitions. With only the radiative loss of a perfect absorber with that gap, a film's efficiency would be 24.9%.", "The remaining notes are on the crystal's structure and ground state.", "Without a U, the gap in r²SCAN of a compound with moments on an open d shell can be several times too narrow."]}, "run_times": {"this_property": ["HSE06 single point with band energies (22 atoms, 24 k-points, bands at 6 k-points, spin-polarised): 2.0 min on 16 vCPUs (AMD EPYC).", "r²SCAN single point with independent-particle optics, 2 runs (22 atoms, 96 k-points, spin-polarised): 92 s (1 k-point for the optics, 61 empty bands) and 42 min (116 empty bands, k·p interpolation between the k-points) on 16 vCPUs.", "Together these used 12 vCPU-hours."]}}